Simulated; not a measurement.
{"formula": "Ba2TeSe3", "space_group": "Immm", "property": "relaxed structure and formation energy", "method": {"name": "r²SCAN+rVV10", "program": "dft", "known_error": "On compounds with a large volume per atom in our tests, it missed measured formation enthalpies by 0.06 eV per atom and volumes by 1.7% on average. Its competing phases and elements may have used any of our builds. Put on one zero, their energies agreed within 0.13 meV per atom in nine of ten, but about one magnetic run in fifty ended in another state."}, "notes": ["A learned potential took the relaxation's first steps, and DFT finished it. No distortion of lower symmetry was looked for, except any that an order of spins or orbitals brings, so the crystal may be unstable against one.", "The values with spin–orbit coupling rest on a further run, with no atom moved. All the others leave it out.", "The hull is built from a list of measured and predicted phases of these elements, in the same method. Most of those were relaxed by a learned potential and then loosely by DFT, which in a few left the potential's cell as it was.", "The states at the Fermi level are averaged over about 0.1 eV.", "A label such as Se1 counts that element's sites, in the structure's order.", "The formation energy is relative to bcc Ba, trigonal Te and trigonal Se.", "Our list of phases has no other structure of this formula, so none was compared."], "values": {"formation_energy_eV_per_atom": -1.585, "energy_above_hull_meV_per_atom": 43, "cohesive_energy_eV_per_atom": 4.1, "band_gap_eV": 0.0, "states_at_fermi_level_per_eV_per_atom": 0.15, "unenhanced_sommerfeld_coefficient_mJ_per_K2_per_mol_of_atoms": 0.35, "density_g_per_cm3": 5.33, "volume_Å3_per_atom": 33.18, "magnetic_order": "none", "formation_energy_with_spin_orbit_eV_per_atom": -1.583, "band_gap_with_spin_orbit_eV": 0.0, "states_at_fermi_level_with_spin_orbit_per_eV_per_atom": 0.15, "dimensions_of_bonding": 3, "is_polar": false, "nearest_neighbours_Å": {"Te–Se": 2.69, "Ba–Se": 3.21}, "neighbours": {"Ba": "7 Se (1 at 3.21, 2 at 3.30 and 4 at 3.48 Å)", "Te": "4 Se (2 at 2.69 and 2 at 2.82 Å) [TeSe₄ square]", "Se1": "2 Te at 2.69 Å (180° apart) and 4 Ba at 3.30 Å", "Se2": "1 Te at 2.82 Å and 5 Ba (1 at 3.21 and 4 at 3.48 Å)"}, "lowest_mixture_of_other_formulas": [{"formula": "BaSe", "space_group": "Fm-3m", "share_of_atoms": 0.5, "formation_energy_eV_per_atom": -2.395, "structure_is_from": "the Materials Project"}, {"formula": "BaTeSe3", "space_group": "Pnma", "share_of_atoms": 0.417, "formation_energy_eV_per_atom": -1.033, "structure_is_by_analogy": true}, {"formula": "Te", "share_of_atoms": 0.083}], "energy_above_that_mixture_meV_per_atom": 43}, "structure": {"cell": {"a": 4.34, "b": 5.388, "c": 17.029}, "sites": [["Ba", "4i", 0, 0, 0.3542], ["Te", "2a", 0, 0, 0], ["Se", "2d", 0.5, 0, 0.5], ["Se", "4i", 0, 0, 0.1656]], "relaxed_in": "r²SCAN+rVV10", "before_relaxation": {"source": "a calculated one from the Alexandria database", "space_group": "Immm", "cell": {"a": 4.401, "b": 5.483, "c": 17.203}, "sites": [["Ba", "4i", 0, 0, 0.3543], ["Te", "2a", 0, 0, 0], ["Se", "2d", 0.5, 0, 0.5], ["Se", "4i", 0, 0, 0.1648]]}}, "notes_on_the_results": {"notes": ["Through its 7 Se, Ba shares faces with 2 Ba, edges with 7 Ba and 4 Te, and corners with 6 Ba and 1 Te. Through its 4 Se, Te shares edges with 8 Ba, and corners with 2 Ba and 2 Te (Te–Se–Te 180°).", "The relaxed crystal is itself among the listed phases, one from Alexandria.", "No moments survive from a start with parallel spins. The first, coarse run had moments, which died in the relaxation.", "Its electrons could fill whole bands, but these overlap the next by at least 1.03 eV."]}, "run_times": {"relaxation_and_ground_state": ["The learned potential PET-MAD, first guess at the structure, which DFT may not use (6 atoms): 12 s on 4 vCPUs (AMD EPYC).", "r²SCAN+rVV10 single point, 4 runs (6 atoms): from 10 s (200 k-points, light settings) to 22 s (480 k-points) on 4 vCPUs (AMD EPYC), summing to 62 s.", "r²SCAN+rVV10 relaxation, 2 runs (6 atoms, 240 k-points, spin-polarised, 5 steps): 15 to 18 s each on 16 vCPUs (AMD EPYC).", "r²SCAN+rVV10 single point with band energies (6 atoms, 240 k-points, bands at 220 k-points): 16 s on 16 vCPUs (AMD EPYC).", "r²SCAN+rVV10 single point with density of states (6 atoms, 144 k-points, 1,152-point k-mesh for the density of states): 17 s on 16 vCPUs (AMD EPYC).", "r²SCAN+rVV10+SOC single point with density of states (6 atoms, 144 k-points, 1,152-point k-mesh for the density of states): 25 s on 16 vCPUs (AMD EPYC).", "Together these used 29 vCPU-minutes."]}}